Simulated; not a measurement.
{"material": "amorphous Ta₇₀Si₁₇Hf₁₃ oxide", "family": "amorphous high-κ oxides", "design": {"base": "Ta", "second": "Si", "second_percent": 17, "third": "Hf", "third_percent": 13, "fourth": null, "fourth_percent": 0, "nitrogen": 0}, "nominal_atomic_percent": {"Hf": 3.88, "O": 70.15, "Si": 5.07, "Ta": 20.9}, "method": "One cell of this glass, which learned potentials quenched from the melt and DFT then relaxed. One cell's values scatter about the glass's. Springs kept the hot anions from pairing. So fast a quench leaves more disorder than a real glass has, and the composition may really crystallise or unmix. VASP then calculated the cells in r²SCAN+rVV10 at one k-point, without spin. A cell counts as relaxed if no force is over 0.15 eV/Å. A learned potential proposes how the ions follow a strain or a field, and directions in which it slides are pinned. That can leave one cell's modulus a fifth too high. The moduli are Voigt's averages, an upper bound. Neighbours are counted within 1.32 times the cation's usual distance to its three nearest anions, and their means are over the cations. The mean bond length averages each kind of bond's median. The formation energy is from the elements' crystals and molecules, whose runs had their own cutoff and k-meshes, with no correction. The electrons' responses are plain r²SCAN's. The spectrum is of independent electrons on a finer mesh, with the empty bands raised by HSE06's shift. Tauc's line is fitted where α is 30,000 to 200,000 per cm, and no gap is given where it ends well below the cells' lowest transitions. The index is at 633 nm, from ε∞ in a finite field, with that spectrum's dispersion.", "check_against_measurements": {"summary": "Against measurements on dense films and bulk glasses of oxides and oxynitrides, this method's mean error, and its root-mean-square error in a change, were: density 1% low and 5% (45 cases); Young's modulus 18% low and 21% (29 cases); index 1% high and 3% (34 cases); dielectric constant κ 3% low and 37% (76 cases); Tauc gap 13% low and 23% (31 cases, and 1 with no value). Over amorphous materials of all sorts, they were 1% high and 2% for 50 bond lengths, and 1% high and 13% for 53 coordination numbers. No formation energy or thermal conductivity was compared.", "properties": {"density": {"bar": "met", "least_change_taken_as_resolved": "12%"}, "Young's modulus": {"bar": "missed, with an error in a change of 21% (23% among films), against a bar of 11% and 64% for predicting no change", "least_change_taken_as_resolved": "26%"}, "refractive index": {"bar": "missed, with an error in a change of 4.1% among films, against a bar of 3.5% and 19% for predicting no change", "least_change_taken_as_resolved": "7%"}, "dielectric constant κ": {"bar": "missed, with an error in a change of 37% (45% among films), against a bar of 15% and 90% for predicting no change", "least_change_taken_as_resolved": "57%"}, "Tauc gap": {"bar": "missed, with an error in a change of 23%, against a bar of 9% and 39% for predicting no change", "least_change_taken_as_resolved": "26%"}, "mean bond length": {"bar": "missed, with an error in a change of 2.7% among films, against a bar of 2% and 22% for predicting no change", "least_change_taken_as_resolved": "4%"}, "mean coordination number": {"bar": "missed, with an error in a change of 13% (15% among films), against a bar of 10% and 69% for predicting no change", "least_change_taken_as_resolved": "17%"}}}, "atoms_in_the_cell": {"Hf": 4, "O": 73, "Si": 5, "Ta": 22}, "density_g_per_cm3": 6.663, "youngs_modulus_gpa": 81.652, "mean_coordination": 5.161, "mean_bond_length_angstrom": 1.915, "formation_energy_ev_per_atom": -3.07, "static_dielectric_constant": 14.338, "refractive_index": 1.968, "tauc_gap_ev": 4.775, "bulk_modulus_gpa": 51.995, "shear_modulus_gpa": 32.97, "electronic_dielectric_constant": 3.734, "hse06_gap_between_levels_at_gamma_ev": 4.704, "failures": [], "structure_from_the_learned_potential": {"cubic_cell_side_angstrom": 11.495, "positions_angstrom": {"Hf": [[8.493, 8.774, 8.277], [7.644, 5.815, 10.058], [1.491, 3.458, 3.594], [6.883, 3.503, 4.283]], "O": [[0.511, 3.651, 8.392], [11.137, 11.316, 0.632], [9.79, 6.616, 2.579], [0.055, 3.405, 10.998], [7.298, 3.967, 10.833], [2.631, 4.97, 4.317], [9.983, 1.891, 7.424], [10.257, 11.389, 5.497], [10.377, 10.752, 8.092], [5.637, 4.925, 3.803], [11.367, 4.429, 2.676], [8.149, 10.572, 9.169], [4.099, 0.585, 5.978], [11.338, 2.588, 4.676], [5.771, 6.265, 10.609], [6.205, 11.211, 2.701], [6.828, 6.639, 2.243], [8.427, 5.363, 8.298], [0.037, 5.753, 10.12], [5.645, 1.98, 4.469], [10.15, 1.288, 10.239], [2.337, 4.258, 10.178], [2.584, 1.799, 3.873], [5.548, 9.723, 5.072], [6.797, 2.951, 2.169], [4.114, 6.667, 2.79], [3.605, 8.999, 7.302], [7.265, 0.134, 5.092], [5.117, 4.791, 1.183], [1.83, 1.406, 11.379], [1.856, 3.063, 6.026], [2.187, 9.442, 1.488], [8.648, 6.427, 0.164], [8.418, 11.106, 1.016], [4.381, 2.729, 11.397], [1.411, 10.016, 7.866], [1.02, 6.823, 2.053], [4.626, 0.961, 9.377], [10.147, 7.928, 9.063], [0.873, 1.022, 6.928], [4.704, 7.071, 5.724], [2.853, 10.578, 10.153], [4.422, 8.291, 0.772], [6.695, 1.122, 11.343], [1.334, 7.966, 9.647], [8.826, 9.38, 3.304], [9.738, 2.344, 1.224], [2.572, 8.296, 3.706], [4.316, 8.274, 9.548], [0.032, 6.262, 4.399], [7.627, 4.54, 5.882], [10.244, 4.386, 6.463], [1.593, 10.95, 5.122], [0.478, 1.966, 2.234], [3.676, 10.986, 3.468], [1.871, 7.124, 5.96], [9.81, 8.786, 0.961], [8.558, 9.487, 6.345], [5.846, 10.438, 7.688], [0.303, 6.461, 7.737], [11.276, 8.913, 5.886], [9.401, 6.726, 6.297], [6.98, 8.896, 0.908], [5.934, 10.219, 10.544], [7.484, 1.402, 8.599], [2.404, 3.855, 1.736], [0.159, 10.183, 3.019], [6.81, 7.921, 7.39], [2.905, 6.269, 0.288], [8.793, 3.269, 3.819], [9.524, 0.446, 3.202], [4.497, 0.043, 0.797], [7.435, 7.943, 9.834]], "Si": [[11.289, 6.033, 2.798], [8.818, 5.211, 6.722], [0.017, 7.085, 9.203], [0.732, 4.297, 9.863], [5.489, 5.771, 2.466]], "Ta": [[9.302, 0.732, 8.758], [10.085, 10.401, 1.866], [6.262, 0.011, 9.088], [11.393, 1.736, 0.368], [2.655, 9.147, 8.98], [5.667, 8.138, 10.815], [11.431, 2.934, 6.726], [3.155, 6.68, 4.773], [8.724, 10.528, 4.842], [0.134, 10.701, 6.655], [3.315, 4.414, 0.316], [3.519, 0.722, 10.945], [5.382, 0.113, 4.407], [11.292, 7.084, 6.04], [6.608, 10.852, 0.915], [5.341, 8.727, 6.619], [6.298, 2.884, 0.437], [2.421, 1.224, 5.604], [10.108, 2.234, 3.075], [2.8, 7.635, 1.602], [2.051, 10.077, 3.319], [8.462, 7.538, 1.596]]}}, "structure_relaxed_by_dft": {"cubic_cell_side_angstrom": 11.437, "positions_angstrom": {"Hf": [[8.431, 8.771, 8.234], [7.623, 5.819, 10.027], [1.552, 3.428, 3.373], [6.887, 3.452, 4.312]], "O": [[0.35, 3.622, 8.482], [11.132, 11.227, 0.527], [9.734, 6.575, 2.591], [0.058, 3.489, 11.104], [7.316, 3.961, 10.805], [2.577, 4.868, 4.34], [9.925, 1.886, 7.333], [10.152, 11.34, 5.453], [10.278, 10.675, 8.019], [5.622, 4.871, 3.82], [11.262, 4.341, 2.662], [8.109, 10.561, 9.169], [4.083, 0.509, 5.997], [0.042, 2.546, 4.691], [5.709, 6.218, 10.543], [6.14, 11.214, 2.646], [6.742, 6.674, 2.296], [8.465, 5.296, 8.31], [11.41, 5.788, 10.125], [5.632, 1.957, 4.525], [10.148, 1.36, 10.164], [2.297, 4.301, 10.055], [2.699, 1.903, 3.956], [5.519, 9.639, 4.989], [6.85, 2.971, 2.213], [4.031, 6.555, 2.773], [3.622, 8.961, 7.284], [7.241, 0.087, 5.015], [5.148, 4.745, 1.185], [1.803, 1.479, 11.228], [1.965, 2.988, 6.37], [2.151, 9.402, 1.454], [8.533, 6.418, 0.226], [8.379, 11.064, 0.948], [4.402, 2.755, 11.258], [1.278, 9.673, 7.696], [1.023, 6.718, 2.058], [4.616, 1.018, 9.23], [10.055, 7.939, 9.055], [0.846, 0.947, 6.957], [4.676, 6.99, 5.691], [2.774, 10.659, 9.931], [4.437, 8.253, 0.858], [6.646, 1.155, 11.265], [1.282, 8.008, 9.767], [8.708, 9.228, 3.18], [9.718, 2.29, 1.319], [2.568, 8.269, 3.686], [4.211, 8.234, 9.583], [0.032, 6.162, 4.4], [7.626, 4.521, 5.885], [10.274, 4.407, 6.412], [1.543, 10.944, 5.066], [0.558, 1.853, 2.226], [3.633, 10.956, 3.447], [1.865, 7.104, 5.919], [9.76, 8.707, 0.867], [8.469, 9.414, 6.275], [5.883, 10.366, 7.598], [0.356, 6.55, 7.753], [11.131, 8.86, 5.674], [9.347, 6.719, 6.316], [6.934, 8.884, 0.874], [5.86, 10.183, 10.455], [7.457, 1.422, 8.495], [2.427, 3.882, 1.586], [0.112, 10.074, 2.967], [6.771, 7.827, 7.368], [2.914, 6.302, 0.214], [8.817, 3.054, 3.982], [9.492, 0.336, 3.159], [4.409, 0.07, 0.727], [7.376, 7.922, 9.787]], "Si": [[11.213, 5.954, 2.802], [8.824, 5.184, 6.724], [0.002, 7.133, 9.224], [0.664, 4.336, 9.891], [5.457, 5.727, 2.49]], "Ta": [[9.269, 0.752, 8.695], [10.039, 10.336, 1.733], [6.234, 0.035, 8.998], [11.333, 1.738, 0.346], [2.599, 9.109, 8.936], [5.628, 8.103, 10.786], [11.436, 2.925, 6.756], [3.134, 6.601, 4.733], [8.676, 10.41, 4.739], [0.106, 10.615, 6.56], [3.368, 4.469, 0.18], [3.502, 0.816, 10.8], [5.33, 0.092, 4.394], [11.24, 7.053, 6.014], [6.546, 10.837, 0.868], [5.328, 8.647, 6.561], [6.302, 2.927, 0.48], [2.43, 1.253, 5.656], [10.142, 2.121, 3.152], [2.767, 7.609, 1.586], [2.003, 10.041, 3.292], [8.393, 7.56, 1.677]]}}, "run_times": ["melt and quench on the learned potential PET-MAD-S 1.6 (with VASP's single points, to correct its pressure), 6 runs (97 to 104 atoms): 3,654 to 4,964 s each on 4 vCPUs (AMD EPYC, Intel Xeon).", "r²SCAN+rVV10 relaxation in VASP, 6 runs (97 to 104 atoms): 300 to 1,032 s each on 16 vCPUs (AMD EPYC, Intel Xeon).", "r²SCAN response to a field in VASP, 4 runs (97 to 104 atoms): 1,903 to 3,742 s each on 16 vCPUs (AMD EPYC, Intel Xeon).", "r²SCAN+rVV10 force constants in VASP, 4 runs (97 to 104 atoms): 518 to 714 s each on 16 vCPUs (AMD EPYC).", "r²SCAN+rVV10 elastic constants in VASP, 6 runs (97 to 104 atoms): 556 to 1,859 s each on 16 vCPUs (AMD EPYC, Intel Xeon).", "HSE06 levels in VASP, 4 runs (97 to 104 atoms): 213 to 329 s each on 16 vCPUs (AMD EPYC, Intel Xeon).", "r²SCAN optical spectrum in VASP, 4 runs (97 to 104 atoms): 615 to 851 s each on 16 vCPUs (AMD EPYC, Intel Xeon)."]}